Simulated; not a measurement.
{"formula": "RbGeTe3", "space_group": "P-1", "property": "Bader charges", "method": {"name": "r²SCAN+rVV10, with Bader's analysis of the density", "program": "our DFT code", "known_error": "In our tests on over 100 crystals, our DFT code's and VASP's mean charges of an element differed by 0.01 e in the median, and by about 0.3 e at most, in perchlorates, where our DFT code's match a calculation with all the electrons."}, "notes": ["Sites are numbered by element in the order of the structure's list, and are given only where an element's atoms differ by 0.05 e or more.", "A Bader charge is not an oxidation state: in a salt it's usually smaller, and in an alloy it also counts how the atoms share the space.", "Our own script averages the atoms' charges, and gives any maximum of the density on a bond between two like atoms of a non-metal or metalloid to those atoms.", "The values leave out spin–orbit coupling.", "The remaining notes are on the crystal's structure and ground state.", "The crystal lies 8 meV per atom above another structure of this formula, one built by analogy with a form of CsSiTe₃, in space group Cc.", "Without spin–orbit coupling, a narrow gap in r²SCAN+rVV10 of a compound of Sb, Te, Hg or Tl can be too wide as well as too narrow."], "structure": {"cell": {"a": 7.327, "b": 7.698, "c": 8.01, "alpha": 103.85, "beta": 115.27, "gamma": 102.32}, "sites": [["Rb", "2i", 0.222, 0.2056, 0.3229], ["Ge", "2i", 0.1453, 0.4396, 0.881], ["Te", "2i", 0.2169, 0.6208, 0.6657], ["Te", "2i", 0.267, 0.7038, 0.2239], ["Te", "2i", 0.3006, 0.1745, 0.8838]], "relaxed_in": "r²SCAN+rVV10", "starting_structure": "a calculated one from the Alexandria database"}, "values": {"mean_charges_e": {"Rb": 0.8, "Ge": 0.43, "Te": -0.41}, "charges_of_unlike_sites_e": {"Te1": -0.28, "Te2": -0.41, "Te3": -0.53}, "mean_basin_volumes_Å3": {"Rb": 30.1, "Ge": 19.7, "Te": 45.1}}, "ground_state": {"method": "r²SCAN+rVV10", "program": "our DFT code", "energy_above_hull_meV_per_atom": 8, "magnetic_order": "none"}, "run_times": {"this_property": ["Our DFT code, r²SCAN+rVV10 single point with Bader charges (10 atoms, 120 k-points): 15 s on 16 vCPUs (Intel Xeon)."]}}